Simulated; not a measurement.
{"formula": "C6H10N8O12Sr", "space_group": "C2/c", "property": "orbital make-up of the electronic states", "method": {"name": "r²SCAN+rVV10, with Löwdin's projections of the states", "program": "our DFT code", "known_error": "In our tests on 61 crystals, our DFT code and VASP agreed within 0.05 eV on a centre and 1 point on a share nine times in ten, but another choice of orbitals often changes a share by 10 to 60% of itself, and typically moves a centre by 0.1 eV, or by 0.3 for an early metal's d and 0.7 for a metal's p."}, "notes": ["Our DFT code projects the states on free atoms' orbitals, made orthogonal by Löwdin's method, and our own script averages over energy, so counts and shares are approximate.", "A shell's centre is the mean energy of the middle 80% of its filled states, over all its element's atoms, and its marks are the means around their 10% and 90% points. Its count includes its share of the bonds, so a formally empty shell has one too.", "What a shell has below the lowest energy that is counted, as in the 2s bands of N, O and F, is left out, so its count can be short.", "Energies are from the valence-band top, and states are counted down to −12 eV. A shell may have gaps between its marks, so its centre is a mean and needn't be a level. Weight in a distant band can pull a mark far out, and the centre too.", "The shares of the highest filled and the lowest empty state are means over any states that are degenerate with them. Those within 0.3 eV can differ, since a flatter band nearby can outweigh that state.", "The rest of the states lies in shells that aren't named, such as most elements' outer s, or in no orbital, as between the atoms. Most metals' empty p shells aren't projected on, so their neighbours' counts and shares take in part of that weight.", "The empty d shell of Sr is projected on for the shares, and not for the counts.", "The d shell of Sr is wide enough to take in part of the neighbours' states, so its weight in the filled states can be too high.", "The remaining notes are on the crystal's structure and ground state.", "The gap in r²SCAN+rVV10 is typically 20 to 30% too narrow, by our tests."], "values": {"filled_shells": {"C 2p": {"electrons_per_atom": 2.4, "centre_eV": -4.88, "lower_mark_eV": -9.5, "upper_mark_eV": -0.4}, "O 2p": {"electrons_per_atom": 4.6, "centre_eV": -3.53, "lower_mark_eV": -8.0, "upper_mark_eV": -1.2}, "N 2p": {"electrons_per_atom": 2.8, "centre_eV": -5.23, "lower_mark_eV": -8.8, "upper_mark_eV": -1.3}, "H 1s": {"electrons_per_atom": 0.4, "centre_eV": -6.68, "lower_mark_eV": -9.2, "upper_mark_eV": -3.9}}, "shares_within_0.3_eV_of_the_valence_band_top_percent": {"C 2p": 70, "O 2p": 22, "N 2p": 7, "the rest": 1}, "shares_within_0.3_eV_of_the_conduction_band_bottom_percent": {"O 2p": 51, "N 2p": 41, "C 2p": 5, "the rest": 3}, "shares_of_the_highest_filled_state_percent": {"C 2p": 70, "O 2p": 22, "N 2p": 7, "the rest": 1}, "shares_of_the_lowest_empty_state_percent": {"O 2p": 50, "N 2p": 41, "C 2p": 6, "the rest": 2}}, "structure": {"cell": {"a": 16.761, "b": 6.14, "c": 14.972, "beta": 111.25}, "sites": [["Sr", "4e", 0, 0.1648, 0.25], ["C", "8f", 0.2034, 0.0231, 0.4473], ["C", "8f", 0.2034, 0.4345, 0.105], ["C", "8f", 0.22, 0.0356, 0.8166], ["O", "8f", 0.0385, 0.1692, 0.6635], ["O", "8f", 0.0652, 0.3303, 0.0297], ["O", "8f", 0.0805, 0.4773, 0.8387], ["O", "8f", 0.0868, 0.1356, 0.4791], ["O", "8f", 0.1174, 0.3382, 0.1856], ["O", "8f", 0.2033, 0.0544, 0.5985], ["N", "8f", 0.1234, 0.3647, 0.1058], ["N", "8f", 0.1602, 0.0225, 0.3518], ["N", "8f", 0.1619, 0.074, 0.5121], ["N", "8f", 0.2142, 0.4709, 0.0216], ["H", "8f", -0.0067, 0.2799, 0.6506], ["H", "8f", 0.047, 0.1507, 0.6033], ["H", "8f", 0.1038, 0.4096, 0.795], ["H", "8f", 0.1277, 0.4786, 0.9016], ["H", "8f", 0.207, 0.0558, 0.7412]], "relaxed_in": "r²SCAN+rVV10", "starting_structure": "a measured one from the Crystallography Open Database"}, "ground_state": {"method": "r²SCAN+rVV10", "program": "our DFT code", "energy_above_hull_meV_per_atom": 471, "magnetic_order": "none"}, "notes_on_the_results": {"notes": ["The remaining notes are on the crystal's structure and ground state.", "Its volume ends 6% smaller than in the measured structure from which it began. The calculation leaves out thermal and zero-point expansion."]}, "run_times": {"this_property": ["Our DFT code, r²SCAN+rVV10 single point with density of states, 2 runs (74 atoms, 5×5×5 k-mesh, 10×10×10 k-mesh for the density of states): 8.8 to 9.2 min each on 16 vCPUs (AMD EPYC).", "Of these, the runs added for the analysis of the shells (methods run: r²SCAN+rVV10) used 2.4 vCPU-hours.", "Of these, the runs added for the analysis of the band edges (methods run: r²SCAN+rVV10) used 2.4 vCPU-hours.", "A calculation may also rest on runs that weren't added for it."]}}